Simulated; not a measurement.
{"formula": "PdPt5Ag2", "space_group": "I4/mmm", "property": "magnetic moments under pressure", "method": {"name": "r²SCAN, from cells of slightly less and more volume with the shape and atoms relaxed, at 0 K", "program": "dft", "known_error": "In our tests of r²SCAN on three strongly magnetic metals, the net moment's fall with pressure was within 12% of the measured one in two of them, but three times too small in YFe₂, and in 29 crystals whose d ln m/d ln V was 1 or more, another meta-GGA found no magnetic order in half, and typically differed by a factor of two in the rest."}, "notes": ["The values leave out spin–orbit coupling."], "caution": "The crystal's structure or ground state is in some doubt; see the notes after the results.", "values": {"log_moment_slope_with_log_volume": 4.65, "hydrostatic_bulk_modulus_GPa": 200}, "structure": {"cell": {"a": 3.911, "c": 16.4}, "sites": [["Pd", "2a", 0, 0, 0], ["Pt", "2b", 0, 0, 0.5], ["Pt", "8g", 0, 0.5, 0.1202], ["Ag", "4e", 0, 0, 0.2503]], "relaxed_in": "r²SCAN", "starting_structure": "a calculated one from the Alexandria database"}, "ground_state": {"method": "r²SCAN", "program": "dft", "energy_above_hull_meV_per_atom": 52, "magnetic_order": "ferromagnetic", "kind_of_order_is_decided_in_this_method": false}, "notes_on_the_results": {"notes": ["With 2% less and more volume (steps of 0.02 in ln V), and the shape and atoms relaxed, in the same magnetic order, the pressure changes by +4.23 and −3.76 GPa, which is a bulk modulus of 200 GPa. Each 1% of volume changes a by 0.29% and c by 0.42%.", "The integral of the spin density's size, which is 0.16 μB per atom, changes by −9.63% when squeezed and by +8.99% when stretched, so d ln m/d ln V is 4.65. The net moment changes by −0.107 and +0.100 μB per formula unit.", "The remaining notes are on the crystal's structure and ground state.", "The magnetic order is undecided, since the lowest states are too close to rank with confidence. DFT often gives a metal weak moments that the real one lacks, so this one's may not be real.", "The moments vanish in a run with spin–orbit coupling, so the magnetic order that is given may exist only without it."]}, "run_times": {"this_property": ["r²SCAN relaxation in a fixed cell, 7 runs (8 atoms, 675 k-points, spin-polarised): from 10 s (1 step) to 29 s (3 steps) on 16 vCPUs (Intel Xeon), summing to 2.2 min."]}}